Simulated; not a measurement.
{"material": "A free film of wurtzite (P6₃mc) GaN with (11-20) faces, 16 layers of cations thick, at its crystal's own lattice, bare", "series": ["A free film of wurtzite (P6₃mc) GaN with (11-20) faces, at its crystal's own lattice, bare. What changes is the thickness.", "A free film of a compound in the phase wurtzite (P6₃mc) with (11-20) faces, 16 layers of cations thick, at its crystal's own lattice, bare. What changes is the compound."], "method": "Plane-wave PAW DFT in VASP 6.6.1, with static nuclei and a 600 eV cutoff, on a neutral periodic film of Ga32N32 with 14 Å of vacuum and a dipole correction. It was cut from the crystal's r²SCAN+rVV10 structure (indexed on a cell of 3.185, 3.185 and 5.188 Å at 90.0°, 90.0° and 120.0°), with a face of 5.188 × 5.516 Å at 90.0°. Energies are on a 2×3 k-mesh that is shifted off Γ. Levels are on a 4×4 one with Γ, which can miss a band's edge, and so are HSE06's energies, as differences from r²SCAN+rVV10's. One-shot HSE06 is HSE06's energy and levels on r²SCAN+rVV10's orbitals, without self-consistency. There is no vibrational energy, substrate or electrode. The learned potential PET-MAD, with an electrostatic term of ours, relaxed 183 arrangements of a face on 1 cut between the layers of cations, with the inside held, and then 10 whole films. With its steps, r²SCAN+rVV10 relaxed 1 structure. No larger cell was searched, and no other phase unless the film fell into it. Every atom was free, with no symmetry. The other functionals' values are single points on that structure and on its crystal's. By our own marks, a film keeps its phase if at most a twentieth of its middle layers' bonds break, as few are new, and as vectors they lie within 0.28 Å of the crystal's on average. A bond that moves by over 1.2 Å counts as broken.", "known_errors": ["r²SCAN+rVV10's bare surface energies, as means over Wulff shapes, against 17 measured on oxides, nearly all by calorimetry on powders: 28% off on average (our mark is 25%), and 7 are too large in size; the changes between them are 79% off (mark 50%), and 37 of 49 go the right way. This missed our marks. The measurements disagree too: monoclinic ZrO2 has 3.45 J/m² by its heat of solution (Radha et al., 2009), and 1.93 by that of adsorbing water (Drazin and Castro, 2015).", "r²SCAN+rVV10's shifts of the outer atoms, against 18 from diffraction on TiO2, Al2O3, MgO and ZnO: 64% off on average (our mark is 40%), and 12 are too large in size; 16 of 18 have the right sign. This missed our marks.", "The crystals' ionisation energies in HSE06, one-shot or self-consistent, against 9 from photoemission on oxides and GaN: 7% off on average (our mark is 10%), and 3 are too large in size; the changes between them are 71% off (mark 50%), and 24 of 27 go the right way. This missed our marks.", "A search with twice the effort, from another seed, found a lower form, by over 0.02 J/m², in 0 of 40 bare films that keep their phase. The largest gain was 0.00 J/m², or 0% of their mean surface energy.", "The records give the forms so found, but a film with no such start may have missed as much.", "In PBEsol, Quantum ESPRESSO's energies for each area differ from VASP's by 1.1% on average, in 82 of our bare films.", "On average over the 22 of our bare GaN films that had both, one-shot HSE06 differs from self-consistent HSE06 by 0.2% in the energy for each area, +0.15 eV (+2.4%) in the ionisation energy and -0.00 eV (-0.1%) in the gap."], "thickness_at_the_crystal's_density_nm": 2.55, "r²SCAN+rVV10_phase": "Of the 64 bonds that its middle has as cut, it has broken 0, and it has made 0 new. As vectors they lie 0.00 Å from the crystal's. The coordination there is 4.0. So it keeps its phase.", "energies": {"about": "The film's energy over that of its crystal, for the area of its two faces, so it's their mean.", "surface_energy_J_per_m2": {"r²SCAN+rVV10": 2.192, "r²SCAN": 1.964, "PBEsol": 1.863, "LDA": 2.037, "one-shot HSE06": 1.873, "spread_as_percent_of_the_main_value": 15}, "the_compound's_usual_phase": "wurtzite (P6₃mc)", "the_film's_energy_over_that_phase's_crystal_meV_per_cation": {"r²SCAN+rVV10": 244.7, "r²SCAN": 219.2, "PBEsol": 208.0, "LDA": 227.4, "one-shot HSE06": 209.1}}, "r²SCAN+rVV10_stress": {"about": "The film's stress beyond its crystal's, as the mean of its two faces. It's positive where a face would shrink, and x is along the cell's first axis.", "surface_stress_N_per_m": {"xx": -0.9, "yy": -0.85, "xy": -0.01}}, "r²SCAN+rVV10_polarisation": {"cations'_mean_shift_against_the_anions_along_x_y_and_the_normal_A": {"in_the_crystal": [0.64, 0.0, 0.0], "in_the_film's_middle": [0.641, 0.0, 0.0]}, "about_that_shift": "The film's is the crystal's, plus the mean change in each middle cation's offset from the centre of the 5 anions that are its nearest in the unstrained crystal.", "that_shift_in_the_middle_along_the_crystal's_as_percent_of_it": 100}, "levels_eV": {"the_top's_vacuum_over_the_bottom's": {"r²SCAN+rVV10": -0.01, "r²SCAN": -0.01, "PBEsol": 0.0, "LDA": 0.0}, "about_the_edges": "Against the vacuum beside each face. The film's own edges are its last filled and first empty levels, wherever in the film they lie. The crystal's edges are those of the bulk, placed by the mean potential at the middle layers' cations, so they leave out surface states and confinement.", "the_film's_own_edges": {"r²SCAN+rVV10": {"top": {"ionisation_energy": 6.1, "electron_affinity": 3.89}, "bottom": {"ionisation_energy": 6.1, "electron_affinity": 3.89}, "gap": 2.21}, "one-shot HSE06": {"top": {"ionisation_energy": 6.66, "electron_affinity": 3.57}, "bottom": {"ionisation_energy": 6.66, "electron_affinity": 3.57}, "gap": 3.09}}, "the_crystal's_edges": {"r²SCAN+rVV10": {"top": {"ionisation_energy": 6.09, "electron_affinity": 3.81}, "bottom": {"ionisation_energy": 6.1, "electron_affinity": 3.81}, "gap": 2.28}, "one-shot HSE06": {"top": {"ionisation_energy": 6.64, "electron_affinity": 3.48}, "bottom": {"ionisation_energy": 6.64, "electron_affinity": 3.49}, "gap": 3.16}}}, "r²SCAN+rVV10_structure": {"about": "Coordinations are Hoppe's effective ones, with their weighted bond lengths. An anion's charge is Bader's, with its hydrogens'. A face's anions are those down to 1.2 Å under its outer layer of cations.", "space_group_within_0.05_A": "Pca2_1", "its_cut_leaves_two_like_faces": true, "the_crystal": {"coordination": 4.0, "bond_A": 1.949, "bader_charge_e": 1.62, "anions": ["2 N on 4 cations at 1.95 Å, -1.62 e"]}, "layers_of_cations_from_the_top": {"coordination": [3.0, 4.0, 4.0, 4.0, 4.0, 4.0, 4.0, 4.0, 4.0, 4.0, 4.0, 4.0, 4.0, 4.0, 4.0, 3.0], "bond_A": [1.869, 1.945, 1.954, 1.947, 1.948, 1.948, 1.948, 1.948, 1.948, 1.948, 1.948, 1.948, 1.947, 1.954, 1.945, 1.869], "bader_charge_e": [1.52, 1.62, 1.61, 1.62, 1.62, 1.62, 1.62, 1.62, 1.62, 1.62, 1.62, 1.62, 1.62, 1.61, 1.62, 1.52]}, "spacings_between_them_A": [1.338, 1.657, 1.572, 1.597, 1.589, 1.591, 1.59, 1.591, 1.59, 1.591, 1.589, 1.597, 1.572, 1.657, 1.338], "their_changes_from_the_crystal's_percent": [-16.0, 4.0, -1.3, 0.3, -0.2, -0.1, -0.1, -0.1, -0.1, -0.1, -0.2, 0.3, -1.3, 4.0, -16.0], "each_face's_anions_and_any_foreign_ones_inside": {"top": ["2 N on 3 cations at 1.87 Å, -1.53 e"], "bottom": ["2 N on 3 cations at 1.87 Å, -1.53 e"]}, "cell_A": [[5.188, 0.0, 0.0], [0.0, 5.516, 0.0], [0.0, 0.0, 37.9]], "fractional_positions": {"N": "0.8748 0.1721 0.8152; 0.3748 0.8333 0.8152; 0.8770 0.6690 0.7731; 0.3770 0.3363 0.7731; 0.8795 0.1708 0.7310; 0.3795 0.8342 0.7310; 0.8789 0.6690 0.6888; 0.3789 0.3359 0.6888; 0.8793 0.1690 0.6469; 0.3793 0.8356 0.6469; 0.8793 0.6687 0.6049; 0.3793 0.3355 0.6049; 0.8793 0.1685 0.5630; 0.3793 0.8354 0.5629; 0.8792 0.6684 0.5210; 0.3792 0.3353 0.5210; 0.8790 0.1684 0.4790; 0.3790 0.8352 0.4790; 0.8788 0.6683 0.4370; 0.3788 0.3351 0.4370; 0.3784 0.8351 0.3951; 0.8785 0.1683 0.3951; 0.3782 0.3350 0.3531; 0.8782 0.6685 0.3531; 0.3778 0.8353 0.3112; 0.8778 0.1684 0.3112; 0.3785 0.3335 0.2690; 0.8785 0.6702 0.2690; 0.3763 0.8355 0.2269; 0.8763 0.1682 0.2269; 0.3741 0.3325 0.1848; 0.8741 0.6713 0.1848", "Ga": "0.0250 0.8689 0.8095; 0.5250 0.1364 0.8095; 0.0010 0.3386 0.7742; 0.5010 0.6666 0.7742; 0.0026 0.8368 0.7305; 0.5026 0.1682 0.7305; 0.5022 0.6692 0.6890; 0.0022 0.3356 0.6890; 0.5028 0.1687 0.6468; 0.0028 0.8358 0.6468; 0.5028 0.6687 0.6049; 0.0028 0.3354 0.6049; 0.5028 0.1685 0.5629; 0.0028 0.8353 0.5629; 0.5027 0.6685 0.5210; 0.0027 0.3352 0.5210; 0.5025 0.1684 0.4790; 0.0025 0.8352 0.4790; 0.0022 0.3351 0.4370; 0.5022 0.6682 0.4370; 0.0019 0.8351 0.3951; 0.5019 0.1682 0.3951; 0.5017 0.6682 0.3531; 0.0017 0.3354 0.3531; 0.0011 0.8351 0.3110; 0.5011 0.1686 0.3110; 0.5016 0.6674 0.2695; 0.0016 0.3362 0.2695; 0.0003 0.8379 0.2258; 0.5003 0.1658 0.2258; 0.5243 0.6356 0.1905; 0.0243 0.3682 0.1905"}}, "run_times": ["a crystal's r²SCAN+rVV10 relaxation in VASP, with steps from PET-MAD (4 atoms): 391 s on 8 vCPUs (AMD EPYC).", "a search of the faces with the learned potential PET-MAD, 2 runs (64 atoms): 124 to 155 s each on 16 vCPUs (AMD EPYC).", "a film's r²SCAN+rVV10 relaxation in VASP, with steps from PET-MAD (64 atoms): 1,546 s on 32 vCPUs (AMD EPYC).", "a film's single points in VASP, in r²SCAN+rVV10, r²SCAN, PBEsol and the LDA, with Bader's charges by critic2 (64 atoms): 1,329 s on 32 vCPUs (AMD EPYC).", "a film's one-shot HSE06 single point in VASP, after one in r²SCAN+rVV10 (64 atoms): 4,238 s on 32 vCPUs (AMD EPYC).", "a crystal's single points in VASP, in r²SCAN+rVV10, r²SCAN, PBEsol and the LDA, with Bader's charges by critic2, 2 runs (4 atoms): 211 to 286 s each on 8 vCPUs (AMD EPYC).", "a crystal's one-shot HSE06 single point in VASP, after one in r²SCAN+rVV10, 2 runs (4 atoms): 320 to 599 s each on 8 vCPUs (AMD EPYC)."]}